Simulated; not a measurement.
{"formula": "La2AgScTe5", "space_group": "Cmc2_1", "property": "orbital make-up of the electronic states", "method": {"name": "r²SCAN+rVV10, with Löwdin's projections of the states", "program": "our DFT code", "known_error": "In our tests on 61 crystals, our DFT code and VASP agreed within 0.05 eV on a centre and 1 point on a share nine times in ten, but another choice of orbitals often changes a share by 10 to 60% of itself, and typically moves a centre by 0.1 eV, or by 0.3 for an early metal's d and 0.7 for a metal's p."}, "notes": ["Our DFT code projects the states on free atoms' orbitals, made orthogonal by Löwdin's method, and our own script averages over energy, so counts and shares are approximate.", "A shell's centre is the mean energy of the middle 80% of its filled states, over all its element's atoms, and its marks are the means around their 10% and 90% points. Its count includes its share of the bonds, so a formally empty shell has one too.", "Energies are from the valence-band top, and states are counted down to −12 eV, or −17 for La 5d, Sc 3d, Te 5s and Te 5p. A shell may have gaps between its marks, so its centre is a mean and needn't be a level. Weight in a distant band can pull a mark far out, and the centre too.", "The shares of the highest filled and the lowest empty state are means over any states that are degenerate with them. Those within 0.3 eV can differ, since a flatter band nearby can outweigh that state.", "The rest of the states lies in shells that aren't named, such as most elements' outer s, or in no orbital, as between the atoms. Most metals' empty p shells aren't projected on, so their neighbours' counts and shares take in part of that weight.", "The d shells of La and Sc are wide enough to take in part of the neighbours' states, so their weight in the filled states can be too high.", "The f shell of La is empty in the free atom, so its count is mixed in from other states, and its weight in the filled states depends much on the projection.", "r²SCAN puts the empty f levels of La too low, so their share of the lowest empty states can be too high.", "These states are calculated without spin–orbit coupling, which would split Te 5p.", "The remaining notes are on the crystal's structure and ground state.", "r²SCAN+rVV10 puts Cu's and Ag's filled d levels too high, so such a compound's gap is typically 0.6 to 1.1 eV too narrow, and can close."], "caution": "The crystal's structure or ground state is in some doubt; see the notes after the results.", "structure": {"cell": {"a": 4.386, "b": 18.828, "c": 13.091}, "sites": [["Ag", "4a", 0, 0.0702, 0], ["La", "4a", 0, 0.3745, 0.1474], ["La", "4a", 0, 0.3877, 0.7659], ["Sc", "4a", 0, 0.3088, 0.4433], ["Te", "4a", 0, 0.0019, 0.6797], ["Te", "4a", 0, 0.1486, 0.4533], ["Te", "4a", 0, 0.1983, 0.1043], ["Te", "4a", 0, 0.2126, 0.7938], ["Te", "4a", 0, 0.4541, 0.3859]], "relaxed_in": "r²SCAN+rVV10", "starting_structure": "a calculated one from the Alexandria database"}, "values": {"filled_shells": {"Ag 4d": {"electrons_per_atom": 9.8, "centre_eV": -4.72, "lower_mark_eV": -5.3, "upper_mark_eV": -2.8}, "La 5d": {"electrons_per_atom": 1.9, "centre_eV": null, "lower_mark_eV": null, "upper_mark_eV": -1.4}, "La 4f": {"electrons_per_atom": 0.2, "centre_eV": -1.92, "lower_mark_eV": -4.5, "upper_mark_eV": -0.6}, "Sc 3d": {"electrons_per_atom": 1.7, "centre_eV": -2.52, "lower_mark_eV": null, "upper_mark_eV": -0.8}, "Te 5s": {"electrons_per_atom": 1.7, "centre_eV": -11.22, "lower_mark_eV": -11.8, "upper_mark_eV": -9.7}, "Te 5p": {"electrons_per_atom": 4.6, "centre_eV": -2.78, "lower_mark_eV": -4.8, "upper_mark_eV": -1.1}}, "shares_within_0.3_eV_of_the_valence_band_top_percent": {"Te 5p": 67, "Sc 3d": 11, "Ag 4d": 10, "La 5d": 6, "La 4f": 3, "the rest": 3}, "shares_within_0.3_eV_of_the_conduction_band_bottom_percent": {"Sc 3d": 41, "La 5d": 22, "Te 5p": 16, "La 4f": 10, "Ag 4d": 2, "Te 5s": 1, "the rest": 7}, "shares_of_the_highest_filled_state_percent": {"Te 5p": 71, "Sc 3d": 11, "Ag 4d": 10, "La 5d": 3, "La 4f": 2, "the rest": 2}, "shares_of_the_lowest_empty_state_percent": {"Sc 3d": 51, "La 5d": 21, "La 4f": 10, "Te 5p": 9, "Ag 4d": 1, "Te 5s": 1, "the rest": 8}}, "ground_state": {"method": "r²SCAN+rVV10", "program": "our DFT code", "energy_above_hull_meV_per_atom": 29, "magnetic_order": "none"}, "notes_on_the_results": {"notes": ["Part of La 5d lies far down, among the s bands, which pull its lower mark down to −9.5 eV, and can pull its centre too, which comes out at −3.30 eV, so neither is given as a value.", "Part of Sc 3d lies far down, among the s bands, which pull its lower mark down to −6.9 eV, so that isn't given as a value.", "The remaining notes are on the crystal's structure and ground state.", "The ground state's band edges weren't searched for again with spin–orbit coupling, so its gap with that may be too wide."]}, "run_times": {"this_property": ["Our DFT code, r²SCAN+rVV10 single point with density of states (18 atoms, 147 k-points, 845-point k-mesh for the density of states): 4.0 min on 16 vCPUs (AMD EPYC)."]}}